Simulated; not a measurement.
{"formula": "Hf2Pd9Ag", "space_group": "P4/mmm", "property": "Bader charges", "method": {"name": "r²SCAN, with Bader's analysis of the density", "program": "our DFT code", "known_error": "In our tests on over 100 crystals, our DFT code's and VASP's mean charges of an element differed by 0.01 e in the median, and by about 0.3 e at most, in perchlorates, where our DFT code's match a calculation with all the electrons."}, "notes": ["Sites are numbered by element in the order of the structure's list, and are given only where an element's atoms differ by 0.05 e or more.", "A Bader charge is not an oxidation state: in a salt it's usually smaller, and in an alloy it also counts how the atoms share the space.", "Our own script averages the atoms' charges, and gives any maximum of the density on a bond between two like atoms of a non-metal or metalloid to those atoms.", "Electrons between the atoms, as in an electride, count as an atom's unless the density has a maximum there.", "The values leave out spin–orbit coupling."], "values": {"mean_charges_e": {"Hf": 1.86, "Pd": -0.42, "Ag": 0.1}, "charges_of_unlike_sites_e": {"Pd1": -0.14, "Pd2": -0.57, "Pd3": -0.54, "Pd4": -0.37}, "mean_basin_volumes_Å3": {"Hf": 12.3, "Pd": 16.5, "Ag": 15.6}}, "structure": {"cell": {"a": 3.978, "c": 11.93}, "sites": [["Hf", "2g", 0, 0, 0.3287], ["Pd", "1c", 0.5, 0.5, 0], ["Pd", "2e", 0, 0.5, 0.5], ["Pd", "2h", 0.5, 0.5, 0.3362], ["Pd", "4i", 0, 0.5, 0.1711], ["Ag", "1a", 0, 0, 0]], "relaxed_in": "r²SCAN", "starting_structure": "a calculated one from the Alexandria database"}, "ground_state": {"method": "r²SCAN", "program": "our DFT code", "energy_above_hull_meV_per_atom": 4, "magnetic_order": "none"}, "run_times": {"this_property": ["Our DFT code, r²SCAN single point with Bader charges (12 atoms, 486 k-points): 26 s on 4 vCPUs (AMD EPYC)."]}}